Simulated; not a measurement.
{"formula": "Gd2AlGe2", "space_group": "C2/c", "property": "Mössbauer parameters", "of": {"nucleus": "155Gd"}, "method": {"name": "r²SCAN", "program": "dft", "known_error": "In our tests its isomer shifts missed 17 measured ones by 0.02 mm/s on average, of a range of 0.7."}, "notes": ["The parameters are for atoms at rest. Velocities are for the γ ray of 86.5 keV. The coupling is eQVzz, for the ground level's tabulated quadrupole moment Q of +1270 mb (Stone, IAEA, INDC(NDS)-0833, 2021).", "The isomer shift is against a source in SmPd₃, from the density at the nucleus by a straight line that is fitted to the measured shifts of 17 sites. Thirteen of those sites are in closely related silicides, and none is in an oxide. In our tests on three metals, Vzz was 0.4 to 1.6 times the measured one.", "Spin–orbit coupling is left out, which can move the gradients at and beside Gd. In our tests it moved some heavy elements' by next to nothing, and Bi's in Bi₂Se₃ by over half.", "The gradients are those of the magnetic state, whose order, uneven filling of the orbitals or slight distortion can give a site a gradient or an asymmetry that the structure's symmetry forbids.", "The remaining notes are on the crystal's structure and ground state.", "r²SCAN can choose the wrong magnetic order in a metal."], "values": {"sites": {"Gd": {"isomer_shift_mm_per_s": 0.51, "quadrupole_coupling_mm_per_s": -1.22, "Vzz_1e21_V_per_m2": -2.77, "asymmetry": 0.7, "Vzz_axis": "at 26° to its shortest bond (to Ge)"}}}, "structure": {"cell": {"a": 10.205, "b": 5.667, "c": 7.755, "beta": 104.97}, "sites": [["Gd", "8f", 0.1456, 0.1289, 0.1476], ["Al", "4e", 0, 0.659, 0.25], ["Ge", "8f", 0.1366, 0.3716, 0.4981]], "relaxed_in": "r²SCAN", "starting_structure": "a measured one from the Crystallography Open Database"}, "ground_state": {"method": "r²SCAN", "program": "dft", "energy_above_hull_meV_per_atom": 0, "magnetic_order": "ferromagnetic"}, "notes_on_the_results": {"notes": ["No hyperfine field is given, since in our tests at Eu and Gd its contact part was 3 to 8 times the whole measured field."]}, "run_times": {"this_property": ["r²SCAN single point with electric field gradients, 2 runs (10 atoms, spin-polarised): 1.9 min (968 k-points) and 3.6 min (1,920 k-points) on 16 vCPUs (AMD EPYC)."]}}